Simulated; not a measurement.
{"formula": "C18H16ClN2OP", "space_group": "P-1", "property": "Bader charges", "method": {"name": "r²SCAN+rVV10, with Bader's analysis of the density", "program": "our DFT code", "known_error": "In our tests on over 100 crystals, our DFT code's and VASP's mean charges of an element differed by 0.01 e in the median, and by about 0.3 e at most, in perchlorates, where our DFT code's match a calculation with all the electrons."}, "notes": ["Sites are numbered by element in the order of the structure's list, and are given only where an element's atoms differ by 0.05 e or more.", "A Bader charge is not an oxidation state: in a salt it's usually smaller, and in an alloy it also counts how the atoms share the space.", "Our own script averages the atoms' charges, and gives any maximum of the density on a bond between two like atoms of a non-metal or metalloid to those atoms.", "The remaining notes are on the crystal's structure and ground state.", "In a crystal of molecules, the gap in r²SCAN+rVV10 was typically 35 to 45% narrower than by G₀W₀ in our tests."], "structure": {"cell": {"a": 8.351, "b": 8.977, "c": 12.208, "alpha": 105.65, "beta": 101, "gamma": 107.52}, "sites": [["C", "2i", 0.0261, 0.1636, 0.2033], ["C", "2i", 0.0112, 0.2042, 0.015], ["C", "2i", 0.0707, 0.8314, 0.9009], ["C", "2i", 0.1503, 0.2431, 0.7328], ["C", "2i", 0.2045, 0.1941, 0.2241], ["C", "2i", 0.1892, 0.2341, 0.0348], ["C", "2i", 0.1879, 0.1669, 0.631], ["C", "2i", 0.224, 0.6917, 0.3522], ["C", "2i", 0.2268, 0.6162, 0.2371], ["C", "2i", 0.2392, 0.4129, 0.7952], ["C", "2i", 0.2867, 0.2299, 0.1398], ["C", "2i", 0.3028, 0.8626, 0.4053], ["C", "2i", 0.3149, 0.7144, 0.182], ["C", "2i", 0.3127, 0.2602, 0.5899], ["C", "2i", 0.3662, 0.5067, 0.7554], ["C", "2i", 0.3982, 0.888, 0.2442], ["C", "2i", 0.4017, 0.4299, 0.652], ["C", "2i", 0.4161, 0.8361, 0.748], ["H", "2i", 0.065, 0.7927, 0.0663], ["H", "2i", 0.037, 0.8646, 0.7309], ["H", "2i", 0.0513, 0.1701, 0.7635], ["H", "2i", 0.1197, 0.0338, 0.5835], ["H", "2i", 0.2098, 0.8547, 0.9182], ["H", "2i", 0.1623, 0.4827, 0.193], ["H", "2i", 0.2117, 0.474, 0.875], ["H", "2i", 0.2776, 0.1866, 0.3047], ["H", "2i", 0.2539, 0.2587, 0.9691], ["H", "2i", 0.3009, 0.9238, 0.4945], ["H", "2i", 0.3246, 0.662, 0.0936], ["H", "2i", 0.2727, 0.7966, 0.7278], ["H", "2i", 0.3439, 0.2001, 0.5114], ["H", "2i", 0.4431, 0.7974, 0.6629], ["H", "2i", 0.4979, 0.4987, 0.3787], ["H", "2i", 0.4975, 0.93, 0.1103], ["P", "2i", 0.483, 0.7252, 0.8416], ["O", "2i", 0.4459, 0.7723, 0.9586], ["N", "2i", 0.387, 0.96, 0.3525], ["N", "2i", 0.4936, 0.9868, 0.1937], ["Cl", "2i", 0.1245, 0.5729, 0.429]], "relaxed_in": "r²SCAN+rVV10", "starting_structure": "a measured one from the Crystallography Open Database"}, "values": {"mean_charges_e": {"C": -0.02, "H": 0.1, "P": 3.19, "O": -1.53, "N": -1.31, "Cl": -0.27}, "charges_of_unlike_sites_e": {"C1": -0.03, "C2": -0.03, "C3": -0.04, "C4": -0.02, "C5": -0.04, "C6": -0.04, "C7": -0.04, "C8": 0.04, "C9": 0.0, "C10": -0.03, "C11": -0.71, "C12": 0.61, "C13": -0.02, "C14": -0.03, "C15": -0.7, "C16": 1.06, "C17": -0.03, "C18": -0.25, "H1": 0.06, "H2": 0.04, "H3": 0.05, "H4": 0.04, "H5": 0.09, "H6": 0.09, "H7": 0.07, "H8": 0.06, "H9": 0.08, "H10": 0.07, "H11": 0.1, "H12": 0.05, "H13": 0.07, "H14": 0.1, "H15": 0.05, "H16": 0.5}, "mean_basin_volumes_Å3": {"C": 11.1, "H": 6.4, "P": 5.0, "O": 19.0, "N": 14.9, "Cl": 32.8}}, "ground_state": {"method": "r²SCAN+rVV10", "program": "our DFT code", "energy_above_hull_meV_per_atom": 225, "magnetic_order": "none"}, "notes_on_the_results": {"notes": ["The basins leave out 3% of the cell, where the density is under 0.001 electrons per bohr³.", "The remaining notes are on the crystal's structure and ground state.", "Its volume ends 7% smaller than in the measured structure from which it began. The calculation leaves out thermal and zero-point expansion."]}, "run_times": {"this_property": ["Our DFT code, r²SCAN+rVV10 single point with Bader charges (78 atoms, 60 k-points): 70 s on 16 vCPUs (Intel Xeon)."]}}